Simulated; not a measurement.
{"material": "amorphous Ge₈₅Al₁₀La₅ oxide", "nominal_atomic_percent": {"Al": 3.42, "Ge": 29.06, "La": 1.71, "O": 65.81}, "how_its_cells_were_made": "The learned potential PET-MAD-S 1.6 cooled 6 melts of about 100 atoms (starting temperature 3200 to 3800 K) at 71 to 84 K/ps, with its pressure corrected to DFT's, to 45% of their starting temperature, and then to 300 K in a few ps. VASP, in r²SCAN+rVV10 without spin, then relaxed each glass's atoms and volume at 0 K. Springs kept the hot anions from pairing. So fast a quench leaves more disorder than a real glass has, and the composition may really crystallise or unmix.", "cell": "Number 4 of 6. One cell's values scatter about the glass's.", "atoms_in_the_cell": {"Al": 3, "Ge": 30, "La": 1, "O": 66}, "structure": {"method": "A learned potential's quench, last relaxed in r²SCAN+rVV10 by our DFT code.", "cubic_cell_side_angstrom": 11.632, "positions_angstrom": {"Al": [[7.79, 11.31, 9.73], [8.51, 5.75, 10.83], [2.39, 11.13, 2.94]], "Ge": [[11.34, 5.65, 9.25], [10.77, 11.48, 10.26], [6.18, 11.49, 6.83], [1.84, 5.19, 1.54], [9.5, 2.13, 3.03], [2.79, 2.47, 11.27], [2.44, 11.05, 10.25], [1.24, 0.27, 5.59], [11.17, 7.11, 0.34], [0.23, 0.89, 1.27], [7.68, 9.69, 4.92], [3.52, 8.16, 9.74], [1.64, 6.76, 7.44], [0.28, 2.54, 9.9], [6.79, 8.37, 9.73], [1.48, 4.06, 4.11], [10.23, 11.06, 4.21], [7.1, 7.34, 6.82], [0.3, 9.13, 2.42], [3.63, 9.86, 5.61], [8.65, 4.87, 7.76], [10.37, 4.2, 5.31], [7.81, 2.52, 0.15], [5.53, 0.02, 3.92], [4.24, 4.69, 3.43], [0.3, 6.91, 4.73], [4.27, 6.65, 5.87], [5.07, 2.42, 1.72], [2.9, 5.16, 10.24], [2.73, 1.39, 8.03]], "La": [[5.93, 2.62, 9.25]], "O": [[0.09, 6.99, 10.31], [8.03, 4.08, 11.1], [3.95, 10.77, 4.02], [7.89, 1.3, 10.53], [6.68, 0.38, 8.41], [10.49, 0.43, 0.28], [3.92, 3.69, 10.33], [5.52, 6.65, 7.07], [3.57, 6.68, 10.73], [10.93, 1.31, 9.25], [1.93, 2.49, 9.28], [5.22, 0.84, 2.45], [9.43, 10.71, 9.56], [8.29, 6.09, 6.58], [3.13, 9.53, 10.76], [9.32, 3.5, 4.08], [1.77, 0.15, 1.42], [7.27, 4.01, 8.24], [2.41, 8.06, 8.39], [1.92, 4.46, 11.54], [1.77, 5.37, 8.95], [0.94, 2.1, 11.55], [8.3, 2.27, 1.78], [7.6, 8.36, 8.14], [4.97, 5.8, 4.52], [9.7, 6.24, 0.39], [1.59, 1.54, 6.72], [9.43, 5.67, 9.2], [1.05, 3.91, 2.41], [5.12, 8.36, 9.18], [11.58, 6.13, 7.61], [1.04, 7.75, 6.05], [7.02, 8.14, 5.27], [3.81, 8.2, 5.21], [9.04, 0.68, 3.89], [0.88, 6.61, 1.37], [6.01, 2.44, 0.26], [9.83, 3.85, 6.94], [10.53, 5.87, 4.91], [11.2, 8.79, 0.86], [6.68, 10.39, 3.64], [4.87, 10.31, 6.76], [11.19, 10.76, 2.76], [3.38, 0.83, 10.85], [2.05, 10.38, 6.01], [7.0, 9.93, 10.43], [2.6, 11.36, 8.54], [2.94, 5.83, 6.65], [11.15, 4.06, 10.0], [3.49, 5.5, 2.06], [0.72, 10.76, 10.46], [1.58, 5.83, 4.15], [11.29, 8.01, 3.56], [5.78, 0.9, 5.42], [4.33, 1.91, 7.8], [7.25, 6.93, 10.57], [1.96, 9.45, 2.78], [11.16, 11.54, 5.6], [0.31, 3.38, 5.19], [1.77, 0.71, 4.01], [5.54, 3.68, 2.82], [7.67, 10.72, 6.33], [3.15, 3.58, 4.29], [3.4, 2.63, 1.28], [9.34, 9.59, 4.46], [11.14, 1.91, 2.48]]}}, "density": {"method": "The volume that VASP's r²SCAN+rVV10 gave after the learned potential's quench.", "known_error": "It was 4% from the measured density (root mean square) in 45 oxide glasses and dense films.", "g_per_cm3": 3.65}, "thermal_conductivity": {"method": "Calculated by the harmonic theory of Allen and Feldman, in r²SCAN+rVV10 without spin, by our plane-wave PAW DFT code. That relaxed the cell's atoms again at its volume, to 0.003 eV/Å, and found its force constants by perturbation theory, at 500 eV and Γ. They were interpolated to 4×4×4 wavevectors, with the long-ranged forces of the Born charges. A mode's diffusivity sums its couplings to the others by the heat flux, and we gave that sum's delta function a Gaussian's standard deviation of 1.1 meV, which is four spacings of the lower half of the modes. The modes have Bose–Einstein statistics, and the structure is frozen at every temperature. Anharmonicity, the long free paths of sound waves, any electrons' heat and a film's interfaces are left out.", "known_error": "It usually reads low, and it failed its check on films. For about 55 bulk oxide glasses at room temperature, it gave a median 0.8 of the measured value, and 0.65 to 1.1 for eight in ten. About a quarter of those were measured as diffusivities, which we multiplied by our own heat capacities. For 19 oxide and nitride films the median was 0.8 too, but that range was 0.5 to 1.6, and it predicted the changes between one laboratory's films no better than assuming none. In–Zn and In–Ga–Zn oxides read 0.45 to 0.75, and no oxide of Hf or Zr could be checked. Other temperatures are nearly unchecked, and the cold values can be much lower still, as Si₃N₄'s was at 100 K.", "at_300_k_w_per_m_k": 0.589, "along_x_y_and_z_at_300_k_w_per_m_k": [0.604, 0.598, 0.565], "by_temperature_w_per_m_k": {"100 K": 0.368, "150 K": 0.463, "200 K": 0.521, "250 K": 0.56, "300 K": 0.589, "400 K": 0.628, "500 K": 0.651, "600 K": 0.666}}, "dielectric_response": {"method": "Perturbation theory in r²SCAN+rVV10 by our DFT code, on a shifted 2×2×2 mesh, with the ions' part from the harmonic modes at Γ. One soft mode can dominate that part in a cell.", "known_error": "These weren't themselves checked against measurements. In 356 oxide cells both constants were a median 2% above those of a method in VASP, whose static constant erred by about 25% against measured oxides. That one was 1.6 to 1.8 times too high for five of nine films with much La or Zr, and only 0.4 to 0.6 of the four highest measured constants, those of Nb₂O₅, SrTa₂O₆, LaLuO₃ and a bismuth borate.", "electronic_dielectric_constant": 2.66, "static_dielectric_constant": 6.73, "mean_born_charges_e": {"Al": 2.83, "Ge": 3.26, "La": 4.02, "O": -1.67}}, "run_times": ["r²SCAN+rVV10 relaxation, perturbation theory with a field and Allen–Feldman sums in our DFT code (100 atoms): 730 s on 16 vCPUs (AMD EPYC)."]}